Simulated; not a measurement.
{"formula": "CdInAsS", "space_group": "R3m", "property": "surface energy and band edges", "of": {"face": "(0 1 -1 8)", "terminations": ["CdInAsS, with CdInAsS at 2.11 Å beneath it as cut", "CdInAsS, with CdInAsS at 2.11 Å beneath it as cut"]}, "method": {"name": "r²SCAN+rVV10 on a slab, with HSE06 for the band edges that are marked so", "program": "dft", "known_error": "In our tests on ten faces, ionisation energies were on average 0.4 eV off in HSE06 and 0.8 in r²SCAN, and up to 1.1 and 1.7 too low (MgO), and seven faces' affinities 0.3 and 0.4 eV off on average, and up to 0.9 and 1.2; the surface energy is untested."}, "notes": ["The cut breaks 2.0 Cd–As (2.61 Å), 2.0 Cd–S (2.59 Å), 2.0 In–As (2.59 Å) and 2.0 In–S (2.53 Å) bonds per nm², for the two new faces together.", "The slab's two sides end in the same planes, but their atoms may lie differently, so its energy and stress are their means, and any pair of numbers has one for each.", "The slab is bare and stoichiometric. A learned potential (PET-OMat) chose its cut and starting positions, from which r²SCAN+rVV10 relaxed it, with its middle held. A reconstruction may have been missed."], "caution": "The crystal's structure or ground state is in some doubt; see the notes after the results.", "structure": {"cell": {"a": 4.232, "c": 20.628}, "sites": [["Cd", "3a", 0, 0, 0], ["In", "3a", 0, 0, 0.4981], ["As", "3a", 0, 0, 0.8733], ["S", "3a", 0, 0, 0.3753]], "relaxed_in": "r²SCAN+rVV10", "starting_structure": "a calculated one, made by putting other elements into a structure from the Materials Project or the Crystallography Open Database and relaxing it with the learned potential PET-OMat", "slab": {"atoms": 40, "thickness_A": 21.1, "surface_cell": {"a": 4.23, "b": 11.95, "gamma": 90.0}}}, "values": {"mean_surface_energy_J_per_m2": 0.62, "ionisation_energy_eV": [5.43, 5.21], "electron_affinity_eV": [4.89, 4.68], "ionisation_energy_hse06_eV": [5.61, 5.36], "electron_affinity_hse06_eV": [4.7, 4.45], "mean_tensile_surface_stress_averaged_over_directions_N_per_m": 0.5, "outer_atoms_move_out_from_slab_middle_A": [{"In": -0.33, "As": 0.38, "Cd": -0.61, "S": 0.02}, {"In": -0.51, "As": 0.3, "Cd": -0.45, "S": 0.11}]}, "ground_state": {"method": "r²SCAN+rVV10", "program": "dft", "energy_above_hull_meV_per_atom": 20, "magnetic_order": "none"}, "notes_on_the_results": {"notes": ["The remaining notes are on the crystal's structure and ground state.", "At its size, the gap in r²SCAN+rVV10 is typically 20 to 40% too narrow, by our tests, and can be under half the real one."]}, "run_times": {"this_property": ["The learned potential PET-OMat, first guess at the structure, which DFT may not use (4 atoms): 9 s on 4 vCPUs (AMD EPYC).", "The learned potential PET-OMat, screening and relaxations of candidate slabs, 3 runs (at most 128 atoms): from 33 s (1 face) to 2.9 min (12 faces) on 16 vCPUs, summing to 4.0 min.", "r²SCAN+rVV10 relaxation in a fixed cell, 7 runs (cell with vacuum): from 27 s (16 atoms, 36 k-points, 6 steps) to 93 s (40 atoms, 16 k-points, 5 steps) on 16 vCPUs (AMD EPYC), summing to 7.4 min.", "r²SCAN+rVV10 single point, 14 runs: from 18 s (16 atoms, 28 k-points, cell with vacuum) to 4.2 min (48 atoms, 56 k-points, cell with vacuum) on 16 vCPUs, summing to 17 min.", "r²SCAN+rVV10 single point, 6 runs: from 13 s (4 atoms, 256 k-points) to 1.8 min (4 atoms, 1,872 k-points) on 4 vCPUs (AMD EPYC), summing to 4.0 min.", "r²SCAN+rVV10 single point with band energies, 2 runs (40 atoms, cell with vacuum): 1.8 min (21 k-points, bands at 21 k-points) and 2.5 min (16 k-points, bands at 20 k-points) on 16 vCPUs.", "r²SCAN+rVV10 single point with band energies (4 atoms, 196 k-points, bands at 1 k-point): 9 s on 4 vCPUs (AMD EPYC).", "HSE06 single point with band energies (4 atoms, 196 k-points, bands at 1 k-point): 47 s on 16 vCPUs (Intel Xeon).", "HSE06 single point, 3 runs (cell with vacuum): from 6.8 min (16 atoms, 15 k-points) to 16 min (28 atoms, 8 k-points) on 16 vCPUs (AMD EPYC), summing to 36 min.", "Together these used 19 vCPU-hours.", "These runs were for 4 cuts of its faces together."]}}